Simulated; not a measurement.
{"step": "Mo(PF3)4* → Mo(PF3)3* + PF3*", "face": "hexagonal MoSi₂(10-11)", "about": "Part of a network of reactions for the thermal atomic layer deposition of MoSi2 on itself. The slab was cut from the crystal at rev-vdW-DF2's lattice (a = 4.612, c = 6.600 Å), and is 6.8 Å thick, with its lowest 45% of atoms held and Si outermost. In rev-vdW-DF2 it had the lowest surface energy, by only 0.7%, of 24 endings of 6 low-index faces that aren't polar, each in its smallest cell, at chemical potentials midway between those of the film's equilibria with its two neighbouring solids. In rev-vdW-DF2's tests of this slab with Cl, CO and an adatom, a finer k-mesh than the energies' moved an energy of adsorption by up to 0.02 eV (1.5%), a wider cell (where the site was the same) by 0.02 eV (1.3%), and more held layers by 0.03 eV (2.0%), where the percentages are of those energies' mean size. The solid MoSi2 of a cycle's reactions is the usual form, against which this one's static energy is +0.028 eV an atom in rev-vdW-DF2. The film is taken to be this form of the crystal, though it may grow in another, or be amorphous.", "method": "Plane-wave PAW DFT in our DFT code. rev-vdW-DF2 made the structures and vibrations, from starts that learned potentials proposed, and r²SCAN+rVV10, optB88-vdW and RPBE are single points on those structures. optB88-vdW is close kin to rev-vdW-DF2, so their agreement shows little, and RPBE has no dispersion, so it binds large fragments too weakly. A star marks what is adsorbed. Each fragment is alone in its cell on a clean face, where a film that grows is crowded and rough. Energies are electronic, with no zero-point energy unless they say so. The slab is Mo30Si70, with its lowest 45 atoms held, in a cell of 1.78 nm² by 25 Å, with a dipole correction. Its k-mesh is 2×2 shifted for structures and 2×2 shifted for energies, which are extrapolated from a Gaussian smearing of 0.2 eV. Each energy had a search for lower electronic states. rev-vdW-DF2's also tested for a magnet, and the other methods have spin only where it found one. Wavenumbers are with the slab held still, so by the reduced mass the stretch of a bond to one of its atoms is too low, by up to about half where that atom is much the lighter. Reactants and products are each at their lowest found, and apart, from runs that aren't among those timed here. Atoms count as bonded within 1.22 times the sum of their covalent radii plus 0.1 Å, and hollows of different stacking aren't told apart.", "search": "The learned potential PET-MAD began 18 scans and 40 guesses with the bonds half made, and refined the lowest, which it also tried at 24 other places. Another learned potential climbed from 32 copies of the lowest tops. DFT tried 3 of the lowest paths, and a lower one may exist. Moves between sites and conformers are taken to be faster than the step. One calculator jumped between all these structures, which is the likely cause of any warning on its trajectory's energy.", "known_errors": ["Against 15 barriers of small molecules on Ru, Rh, Ir and NiAl, derived from measurements (three are those of functionals that match molecular beams, one of them RPBE), the mean absolute error was 0.41 eV (46% of the mean size) in rev-vdW-DF2, 0.50 (55%) in r²SCAN+rVV10, 0.35 (39%) in optB88-vdW and 0.16 (18%) in RPBE. On average rev-vdW-DF2 put the 7 from the gas 0.56 eV (77%) too low, the 5 splittings on the surface 0.29 eV (31%) too low and the 3 recombinations 0.28 eV (22%) too high. In rev-vdW-DF2, 29 differences between them of over 0.2 eV (0.87 on average) were 58% off, and 86% had the right sign. So rev-vdW-DF2 missed our pass mark (0.2 eV and 25%, with differences under 50% off and 85% right in sign). RPBE met it. Trends between faces are barely tested. No measured case had a halogen, a precursor or a large ligand, or was on Mo or a silicide.", "In all 26 whole reactions that were checked against tabulated enthalpies (of metal halides, carbonyls and RuO₄), all four methods put the way from the gaseous precursor to the film too far uphill, by a mean 1.6 to 1.9 eV a molecule (47% to 57% of the mean size). Their spread doesn't show this error, and how it's shared among the steps is unknown.", "A random 162 steps were searched again on PET-MAD alone, about three times as hard and from another seed. In rev-vdW-DF2 its top was over 0.1 eV lower (about 14% of a typical barrier) in 24, and that much higher in 11. Only 10 of the lower ones were converged saddles that lead to the products, and those were at most 0.5 eV lower.", "As a test of the program alone, VASP made r²SCAN+rVV10 single points on the same structures for 1099 steps of smaller fragments without spin. Its barriers differed from our DFT code's by a mean 0.004 eV (0.6% of their mean size), and by at most 0.03."], "outcome": "The top is a saddle that was converged on DFT's forces, with a negative curvature along its mode. DFT relaxations from its two sides gave the structures before and after it. Those could stop at 0.05 eV/Å, so either may be a shelf and no true minimum.", "top_above_the_reactants_eV": {"rev-vdW-DF2": 0.55, "r²SCAN+rVV10": 0.67, "optB88-vdW": 0.56, "RPBE": 0.83, "range": "0.28 eV, 43% of their mean size (0.12 eV without RPBE)"}, "reaction_energy_eV": {"rev-vdW-DF2": -1.51, "r²SCAN+rVV10": -1.47, "optB88-vdW": -1.43, "RPBE": -1.32, "range": "0.19 eV, 13% of their mean size (0.08 eV without RPBE)", "signs": "agree"}, "rates": {"about": "By transition-state theory, at kT/h over the highest in free energy of the top and the two sides, with no tunnelling, diffusion or count of equivalent paths. Where two fragments meet, a constant is per site, and is to be multiplied by both coverages. The adsorbate's atoms vibrate harmonically on a rigid slab, with imaginary modes and those under 50 cm⁻¹ raised to that, which understates the entropy of what is loosely bound.", "°C": [200, 300, 400], "forward": {"rev-vdW-DF2_zero_point_change_to_the_top_eV": -0.04, "rev-vdW-DF2_prefactor_over_the_top_at_300_°C_per_s": "2.9e+12", "log10_rate_constant_per_s": {"rev-vdW-DF2": [7.0, 8.0, 8.7], "r²SCAN+rVV10": [5.7, 6.9, 7.8], "optB88-vdW": [6.8, 7.9, 8.6], "RPBE": [4.0, 5.5, 6.6], "range": [3.0, 2.5, 2.1], "range_without_RPBE": [1.3, 1.1, 0.9]}}, "backward": {"rev-vdW-DF2_zero_point_change_to_the_top_eV": -0.02, "rev-vdW-DF2_prefactor_over_the_top_at_300_°C_per_s": "1.2e+12", "log10_rate_constant_per_s": {"rev-vdW-DF2": [-9.7, -5.9, -3.2], "r²SCAN+rVV10": [-10.5, -6.5, -3.7], "optB88-vdW": [-9.0, -5.3, -2.7], "RPBE": [-10.6, -6.6, -3.8], "range": [1.6, 1.3, 1.1], "range_without_RPBE": [1.5, 1.2, 1.0]}}}, "in_rev-vdW-DF2": {"apart": {"Mo(PF3)4*": "Mo to 3 Si", "Mo(PF3)3*": "Mo to 1 Mo and 4 Si", "PF3*": "P to 1 Mo"}, "along_the_path": {"before": {"eV_against_the_top_on_the_structures_mesh": -0.41, "parting_Mo1–P3_Å": 2.38, "bonded": "Mo to 1 Mo and 4 Si"}, "top": {"eV_against_the_top_on_the_structures_mesh": 0.0, "parting_Mo1–P3_Å": 2.97, "bonded": "Mo to 1 Mo and 4 Si; P to 1 Si"}, "after": {"eV_against_the_top_on_the_structures_mesh": -1.19, "parting_Mo1–P3_Å": 6.13, "bonded": "Mo to 1 Mo and 4 Si"}}, "at_the_top": {"bonds_to_the_slab_Å": {"Mo1–Si(s)": [2.7, 2.71, 2.73, 2.76], "Mo1–Mo(s)": [3.38], "P3–Si(s)": [2.62]}, "own_bonds_Å": {"Mo1–P3": 2.97, "F2–P3": 1.61, "P3–F4": 1.6, "P3–F5": 1.63, "Mo1–P7": 2.35, "F6–P7": 1.58, "P7–F8": 1.58, "P7–F9": 1.59, "Mo1–P11": 2.41, "F10–P11": 1.57, "P11–F12": 1.59, "P11–F13": 1.58, "Mo1–P15": 2.35, "F14–P15": 1.58, "P15–F16": 1.58, "P15–F17": 1.59}, "bader_charge_e": -0.2, "bader_charges_e": {"Mo1": 0.56, "F2": -0.79, "P3": 2.11, "F4": -0.81, "F5": -0.79, "F6": -0.79, "P7": 2.21, "F8": -0.82, "F9": -0.81, "F10": -0.78, "P11": 2.25, "F12": -0.8, "F13": -0.8, "F14": -0.78, "P15": 2.22, "F16": -0.8, "F17": -0.8}, "work_function_eV": {"clean": 5.08, "with_it": 5.46}, "d_band_centre_of_the_bonded_atoms_when_clean_eV": -0.27, "largest_move_of_a_slab_atom_Å": 0.2, "wavenumbers_cm-1": "44i 29 39 44 49 68 70 74 76 88 95 104 109 118 136 140 153 164 187 190 196 201 209 212 249 269 293 307 342 350 358 365 376 384 386 469 475 478 493 675 724 767 775 780 793 799 805 816 819 822 864", "structure_Å": "Mo1 0.00 0.00 1.36; F2 3.84 1.32 2.74; P3 2.36 1.61 2.17; F4 2.39 3.21 2.06; F5 1.81 1.65 3.71; F6 -1.98 -0.96 3.89; P7 -1.76 -1.22 2.34; F8 -3.29 -1.10 1.95; F9 -1.69 -2.80 2.48; F10 -0.70 1.36 4.48; P11 -0.87 1.60 2.93; F12 -2.45 1.81 2.97; F13 -0.46 3.12 2.92; F14 0.82 -1.42 4.37; P15 1.20 -1.38 2.84; F16 1.20 -2.94 2.58; F17 2.77 -1.25 3.05; Mo(s) -1.49 -0.10 -1.67; Si(s) 0.71 1.14 -0.99; Si(s) 0.03 -2.05 -0.44; Si(s) -1.58 1.82 0.01; Si(s) 2.21 -0.74 -0.02; Si(s) 3.75 1.18 -0.01"}}, "notes": ["Whatever has over nine atoms other than H is in a wider cell than the rest. Each energy is taken against its own cell's clean slab."], "run_times": ["a search for a fragment's poses with the learned potential PET-MAD (117 atoms): 1,260 s on 16 vCPUs (Intel Xeon).", "a search for a step's saddles with the learned potential PET-MAD (117 atoms): 2,879 s on 16 vCPUs (Intel Xeon).", "rev-vdW-DF2 search for a saddle and its ends in our DFT code, with the learned potential PET-MAD choosing the steps, 2 runs (117 atoms): 887 to 1,554 s each on 16 vCPUs (AMD EPYC, Intel Xeon).", "rev-vdW-DF2 relaxation of a slab in our DFT code (100 atoms): 159 s on 16 vCPUs (Intel Xeon).", "rev-vdW-DF2 single point on a slab in our DFT code, with a search for lower electronic states, 3 runs (100 to 117 atoms): 22 to 144 s each on 16 vCPUs (AMD EPYC).", "r²SCAN+rVV10 single point on a slab in our DFT code, with a search for lower electronic states, 2 runs (100 to 117 atoms): 113 to 117 s each on 16 vCPUs (AMD EPYC).", "optB88-vdW single point on a slab in our DFT code, with a search for lower electronic states, 2 runs (100 to 117 atoms): 34 to 43 s each on 16 vCPUs (AMD EPYC).", "RPBE single point on a slab in our DFT code, with a search for lower electronic states, 2 runs (100 to 117 atoms): 27 to 84 s each on 16 vCPUs (AMD EPYC, Intel Xeon).", "searches for saddles and their ends with a learned potential, and not DFT (117 atoms): 39 s on one shared H100.", "rev-vdW-DF2 force constants of an adsorbate by finite differences in our DFT code, 3 runs (117 atoms): 943 to 1,979 s each on 16 vCPUs (Intel Xeon)."]}